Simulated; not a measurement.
{"formula": "LaPdIn2", "space_group": "Cmcm", "property": "Raman spectrum", "method": {"name": "harmonic modes at Γ, from force constants by perturbation theory in r²SCAN", "program": "The DFT code, with our own scripts for the modes and their symmetries", "known_error": "In our tests on 8 metals, half of 23 measured Raman lines were met within 2.1%, but three were 13 to 15% off."}, "notes": ["The lines' areas aren't calculated.", "The k-points can move a metal's low modes far: in our tests a denser mesh raised one by half in one metal, and made a large imaginary one real in another."], "caution": "Some of these results are doubtful; see the notes after them.", "values": {"lines_allowed_by_symmetry": 12, "strongest_line_cm-1": null, "strongest_line_percent_of_area": null, "strongest_line_efficiency_1e-9_per_cm_per_sr": null, "total_efficiency_1e-9_per_cm_per_sr": null, "lines": [{"frequency_cm-1": 67, "symmetry": "B1g", "kinetic_energy_and_motion": "In 49%, Pd 38%"}, {"frequency_cm-1": 68, "symmetry": "Ag", "kinetic_energy_and_motion": "La 60%, In 22%, Pd 18%"}, {"frequency_cm-1": 75, "symmetry": "B3g", "kinetic_energy_and_motion": "In 55%, La 30%"}, {"frequency_cm-1": 87, "symmetry": "Ag", "kinetic_energy_and_motion": "Pd 70%, In 26%"}, {"frequency_cm-1": 97, "symmetry": "B1g", "kinetic_energy_and_motion": "La 70%, Pd 30%"}, {"frequency_cm-1": 101, "symmetry": "B3g", "kinetic_energy_and_motion": "In 62%, Pd 24%"}, {"frequency_cm-1": 109, "symmetry": "B2g", "kinetic_energy_and_motion": "In 100%"}, {"frequency_cm-1": 124, "symmetry": "B3g", "kinetic_energy_and_motion": "La 50%, In 45%"}, {"frequency_cm-1": 139, "symmetry": "B3g", "kinetic_energy_and_motion": "Pd 57%, In 38%"}, {"frequency_cm-1": 142, "symmetry": "Ag", "kinetic_energy_and_motion": "In 66%, La 31%"}, {"frequency_cm-1": 148, "symmetry": "B1g", "kinetic_energy_and_motion": "In 51%, Pd 32%, La 17%"}, {"frequency_cm-1": 153, "symmetry": "Ag", "kinetic_energy_and_motion": "In 86%"}], "optical_modes_by_where_symmetry_allows_them": {"Raman": "4Ag + 3B1g + B2g + 4B3g", "infrared": "3B1u + 3B2u + 2B3u", "neither Raman nor infrared": "Au"}}, "structure": {"cell": {"a": 4.679, "b": 10.833, "c": 7.528}, "sites": [["La", "4c", 0, 0.0755, 0.25], ["Pd", "4c", 0, 0.7941, 0.25], ["In", "8f", 0, 0.3596, 0.0512]], "relaxed_in": "r²SCAN", "starting_structure": "a measured one from the Crystallography Open Database"}, "ground_state": {"method": "r²SCAN", "program": "dft", "energy_above_hull_meV_per_atom": 4, "magnetic_order": "none"}, "notes_on_the_results": {"notes": ["In r²SCAN the crystal has no gap, so any laser would be in resonance.", "A separate calculation of its harmonic spectrum, by frozen waves, found no imaginary mode at its own wavevectors.", "The remaining notes are on the crystal's structure and ground state.", "Learned potentials relaxed some other structures of this formula and put them higher, and DFT didn't calculate them, so one may still be lower."]}, "run_times": {"this_property": ["r²SCAN DFPT Γ-point phonons with their ground state (8 atoms, 540 k-points): 9.3 min on 16 vCPUs (AMD EPYC)."]}}